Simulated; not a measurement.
{"formula": "La6IrBr10", "space_group": "P-1", "property": "band gap", "method": {"name": "HSE06, without phonons or spin–orbit coupling, but for the values that name the coupling", "program": "dft", "known_error": "We have no test on such magnets, and in our tests on 44 magnetic insulators of 3d metals HSE06 missed the measured gap by 0.7 eV on average."}, "notes": ["Whether the gap is direct is judged in the zone of the magnetic cell, which is twice as large as the crystal's primitive cell and folds its bands.", "In our tests on eight semiconductors of Ru or Ir, HSE06's gaps were 0.3 eV wider than measured on average, and r²SCAN's were the nearer in six.", "That is with the moments along c, and is only an estimate, since a magnet's band edges may be other states in the two methods.", "The remaining notes are on the crystal's structure and ground state.", "r²SCAN+rVV10 can choose the wrong magnetic order, or give one to a crystal that really has none."], "caution": "The crystal's structure or ground state is in some doubt; see the notes after the results.", "values": {"band_gap_eV": 0.57, "gap_type": "indirect", "least_direct_gap_eV": 0.67, "band_gap_with_spin_orbit_eV": 0.54}, "structure": {"cell": {"a": 7.735, "b": 9.499, "c": 9.586, "alpha": 111.11, "beta": 97.33, "gamma": 108.22}, "sites": [["La", "2i", 0.0157, 0.6942, 0.8954], ["La", "2i", 0.1355, 0.0495, 0.7481], ["La", "2i", 0.3852, 0.1583, 0.2017], ["Ir", "1a", 0, 0, 0], ["Br", "2i", 0.0983, 0.3743, 0.8322], ["Br", "2i", 0.1819, 0.7241, 0.6282], ["Br", "2i", 0.2634, 0.0692, 0.4551], ["Br", "2i", 0.3898, 0.4897, 0.2868], ["Br", "2i", 0.442, 0.8241, 0.0765]], "relaxed_in": "r²SCAN+rVV10", "starting_structure": "a guess, made by putting other elements into another crystal's structure, and relaxing or resizing it with learned potentials"}, "ground_state": {"method": "r²SCAN+rVV10", "program": "dft", "energy_above_hull_meV_per_atom": 36, "band_gap_eV": 0.25, "band_gap_with_spin_orbit_eV": 0.22, "magnetic_order": "antiferromagnetic"}, "notes_on_the_results": {"notes": ["The gap with spin–orbit coupling is HSE06's, less the 0.03 eV that the coupling takes from the gap in r²SCAN+rVV10 on this structure.", "The coupling changes the ground state's gap by at most a third, and on average narrows its direct gaps by under a third of the least one, so the bands are taken not to be inverted by it.", "The remaining notes are on the crystal's structure and ground state.", "Each spin is spread over several atoms or lies between them. The spin density's absolute value adds up to 1.27 μB per formula unit, and the moments within atomic spheres, without their signs, to 0.39. The state that counts as parallel spins has a net moment of 1.00 μB per formula unit.", "The ground state's band edges weren't searched for again with spin–orbit coupling, so its gap with that may be too wide.", "Another opposed order of its spins, which wasn't relaxed, may lie as low, and would have somewhat different moments and bands."]}, "run_times": {"this_property": ["HSE06 single point with band energies, 2 runs (34 atoms, 4 k-points, bands at 7 k-points, spin-polarised): 2.8 to 9.4 min each on 32 vCPUs (Intel Xeon).", "PBEsol+U single point (34 atoms, 4 k-points, spin-polarised): 10 s on 16 vCPUs (Intel Xeon).", "HSE06 single point (34 atoms, 4 k-points, spin-polarised): 15 min on 32 vCPUs (Intel Xeon).", "Together these used 14 vCPU-hours."]}}